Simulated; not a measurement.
{"reaction": "Zr(tBu)(OMe)3 → Zr(OMe)3 + tBu", "what": "Loss of tBu from (tert-butyl)trimethoxozirconium as a radical, in the gas", "ligands": {"tBu": "tert-butyl", "OMe": "methoxo"}, "about": "Each species is calculated as one uncharged molecule in vacuum, in its lowest form found, whatever its form in a real solid, liquid or vapour. Molecules are chosen to fill series, and some have never been made.", "series": ["Loss of tBu from M(tBu)(OMe)3 as a radical, in the gas", "Loss of X from Zr(OMe)3X as a radical, in the gas", "Loss of tBu from Zr(tBu)Z3 as a radical, in the gas"], "method": {"program": "The DFT code, in Gaussian basis sets, with all electrons and scalar relativity (X2C).", "structures": "Shapes, conformers and spins were searched with the learned potential OrbMol-v2. The lowest few of each spin were then relaxed in PBE0-D3(BJ), which also gave the harmonic vibrations. That used x2c-TZVPPall on C and H, and the energies' basis on other atoms.", "energies": "Single points on those structures, each with a search for lower electronic states, in x2c-TZVPPall (quadruple zeta from K on) with added diffuse functions, and with no counterpoise correction. Open shells are unrestricted, and so is a singlet where that lowers it. Each species has the spin that is lowest in ωB97M-V, which is the main method. ωB97M(2) is a double hybrid. Its second-order term can fail badly for a partly filled d shell, above all in the first row.", "CCSD(T)": "On restricted Hartree–Fock orbitals, in x2c-TZVPPall, plus MP2's change on going to x2c-QZVPPall with added diffuse functions. Hf to Hg instead have cc-pwCVTZ-PP and cc-pwCVQZ-PP, with core potentials. The valence is correlated, with any shells just under it, and the rest is frozen. It isn't extrapolated to a complete basis.", "thermal_terms": "An ideal gas at 1 bar, of rigid rotors with PBE0-D3(BJ)'s unscaled harmonic vibrations. The entropy of modes under about 100 cm⁻¹ is damped by Grimme's formula. Only one conformer counts, so entropies and free energies of floppy molecules are rough. All the methods share these terms, and the spin–orbit shift.", "charges_and_bond_orders": "Intrinsic charges and spin populations come from the DFT code's own form of intrinsic atomic orbitals, and bond orders are Wiberg–Mayer indices in similar orbitals.", "spin_orbit_coupling": "Its shift is that of self-consistent two-component PBE0, in a triple-zeta basis with spin–orbit core potentials on heavy atoms. A light degenerate radical has its first-order lowering instead, and a free F, Cl or Br atom has its hydride's shift plus that lowering (an atom's from the DFT code's built-in PBE atom)."}, "check_against_measurements": "This reaction counts as unchecked, as the check had too few cases like it. On 30 measured transition metals' bond enthalpies (nearly all to F, Cl or methyl, and none of them to Zr or Hf), ωB97M-V is off by a mean of 18 kJ/mol (4.8%), and passes the marks that were set beforehand.", "check_of_the_search": "Of 139 random reactions that were searched again, with 2.5 times the effort and other random starts, 0 of 263 species and 2 of 32 saddles came out over 4 kJ/mol lower. The largest fall in a barrier was 41 kJ/mol (13%). The reaction enthalpies moved by a mean of 0.1 kJ/mol (0.04%). That leaves out 1 whose repeat hadn't ended.", "products_less_reactants": {"enthalpy_at_298_K_kJ_per_mol": {"ωB97M-V": 251.4, "PBE0-D3(BJ)": 236.2, "r²SCAN-D4": 224.2, "ωB97M(2)": 253.3, "CCSD(T)": 257.4}, "agreement": "The 5 values agree on its sign. They span 33 kJ/mol, or 13% of ωB97M-V's.", "its_parts_kJ_per_mol": {"ωB97M-V electronic energy": 258.5, "spin–orbit shift": 0.0, "PBE0-D3(BJ) zero-point energy": -7.9, "heating to 298 K": 0.8}, "PBE0-D3(BJ)_entropy_at_298_K_J_per_mol_K": 197, "ωB97M-V_Gibbs_energy_at_1_bar_kJ_per_mol": {"298 K": 192, "500 K": 150, "700 K": 108}, "D3(BJ)_dispersion's_part_of_PBE0's_value_kJ_per_mol": 21.1}, "the_broken_bond_in_PBE0-D3(BJ)": {"ligand": "tBu", "distances_Å": {"Zr–C": 2.249}, "bond_order": 0.76, "relaxed_force_constant_N_per_m": 169, "ligand's_intrinsic_charge_e": -0.37, "ligand's_Bader_charge_e": -0.52, "electronic_energy_to_part_the_unrelaxed_fragments_kJ_per_mol": 288, "their_relaxation_afterwards_kJ_per_mol": {"the rest": -11, "the ligand": -34}}, "ceilings_on_the_rate": {"method": "A rough ceiling, as no path was searched: the equilibrium constant, times the rate at which the two products would rejoin if every collision of hard spheres 5 Å across did so, and at most kT/h. A barrier to rejoining, a change of spin or the need to line up makes the real rate lower, perhaps by powers of ten. It's the forward rate alone, in the high-pressure limit, so a small molecule at a reactor's pressure can be far slower, and a surface far faster. The rates aren't checked against measurements, and an error of 10 kJ/mol changes one 8-fold at 300 °C. The methods share their entropies, whose error can be tenfold too, and isn't in the spread.", "200 °C": {"log10_of_the_rate_per_s": {"ωB97M-V": -7.4, "PBE0-D3(BJ)": -5.8, "r²SCAN-D4": -4.4, "ωB97M(2)": -7.6, "CCSD(T)": -8.1}, "spread_across_methods_in_powers_of_ten": 3.7, "in_ωB97M-V": {"set_by": "the products' parting", "ΔH_kJ_per_mol": 249, "log10_of_the_prefactor_of_exp(−ΔH/RT)_per_s": 20.1}}, "300 °C": {"log10_of_the_rate_per_s": {"ωB97M-V": -2.6, "PBE0-D3(BJ)": -1.2, "r²SCAN-D4": -0.1, "ωB97M(2)": -2.7, "CCSD(T)": -3.1}, "spread_across_methods_in_powers_of_ten": 3.0, "in_ωB97M-V": {"set_by": "the products' parting", "ΔH_kJ_per_mol": 248, "log10_of_the_prefactor_of_exp(−ΔH/RT)_per_s": 20.0}}, "400 °C": {"log10_of_the_rate_per_s": {"ωB97M-V": 0.8, "PBE0-D3(BJ)": 2.0, "r²SCAN-D4": 3.0, "ωB97M(2)": 0.7, "CCSD(T)": 0.4}, "spread_across_methods_in_powers_of_ten": 2.6, "in_ωB97M-V": {"set_by": "the products' parting", "ΔH_kJ_per_mol": 246, "log10_of_the_prefactor_of_exp(−ΔH/RT)_per_s": 20.0}}}, "species": [{"species": "Zr(tBu)(OMe)3", "name": "(tert-butyl)trimethoxozirconium", "formula": "C7H18O3Zr", "spin": "singlet", "starts_relaxed": {"by the learned potential": 32, "by DFT, until clearly higher": 1}, "in_PBE0-D3(BJ)": {"bonds_to_the_centre": [{"ligand": "tBu", "count": 1, "distances_Å": {"Zr–C": 2.249}, "bond_order": 0.76, "relaxed_force_constant_N_per_m": 169, "ligand's_intrinsic_charge_e": -0.37}, {"ligand": "OMe", "count": 3, "distances_Å": {"Zr–O": 1.924}, "bond_order": 0.98, "relaxed_force_constant_N_per_m": 369, "ligand's_intrinsic_charge_e": -0.38}], "angles_degrees": {"C–Zr–O": [104], "O–Zr–O": [114, 115]}, "centre's_charge_e": {"intrinsic": 1.52, "Bader": 2.49}, "dipole_moment_D": 1.91, "highest_filled_level_eV": -5.87, "orbital_gap_eV": 5.51, "zero_point_energy_kJ_per_mol": 638.6, "entropy_at_298_K_J_per_mol_K": 586, "strongest_harmonic_infrared_bands_[cm⁻¹,km/mol]": [[527, 233], [1208, 1278], [2973, 293], [3005, 361], [3072, 221]], "atoms_Å": "Zr 0.000 0.000 0.000; C -1.325 -2.405 1.433; C -1.665 -0.942 1.182; C -2.955 -0.834 0.379; C -1.807 -0.202 2.505; H -2.124 -2.901 2.007; H -0.401 -2.519 2.007; H -1.209 -2.966 0.500; H -3.798 -1.282 0.928; H -2.886 -1.355 -0.581; H -3.226 0.206 0.174; H -2.616 -0.637 3.113; H -2.051 0.855 2.360; H -0.894 -0.254 3.105; C 0.138 -1.640 -2.868; O 0.022 -1.003 -1.642; H 0.186 -0.911 -3.685; H -0.725 -2.290 -3.045; H 1.042 -2.256 -2.906; C -0.836 3.175 -0.392; O -0.555 1.833 -0.191; H -1.703 3.477 0.206; H -1.063 3.375 -1.444; H 0.013 3.803 -0.099; C 2.746 -0.372 1.803; O 1.552 -0.253 1.110; H 2.608 -0.983 2.701; H 3.514 -0.848 1.184; H 3.118 0.610 2.115"}}, {"species": "Zr(OMe)3", "name": "trimethoxozirconium", "formula": "C3H9O3Zr", "spin": "doublet", "⟨S²⟩_in_ωB97M-V": 0.751, "starts_relaxed": {"by the learned potential": 32, "by DFT, until clearly higher": 1}, "in_PBE0-D3(BJ)": {"bonds_to_the_centre": [{"ligand": "OMe", "count": 3, "distances_Å": {"Zr–O": 1.922}, "bond_order": 0.99, "relaxed_force_constant_N_per_m": 376, "ligand's_intrinsic_charge_e": -0.39}], "angles_degrees": {"O–Zr–O": [120]}, "centre's_charge_e": {"intrinsic": 1.18, "Bader": 2.04}, "centre's_intrinsic_spin_population": 1.05, "dipole_moment_D": 0.02, "highest_filled_level_eV": -4.37, "orbital_gap_eV": 3.2, "zero_point_energy_kJ_per_mol": 324.6, "entropy_at_298_K_J_per_mol_K": 470, "strongest_harmonic_infrared_bands_[cm⁻¹,km/mol]": [[526, 232], [1181, 38], [1207, 1422], [3007, 354], [3076, 207]], "atoms_Å": "Zr 0.000 0.000 0.000; C -3.122 -0.926 0.592; O -1.811 -0.550 0.332; H -3.511 -0.404 1.472; H -3.182 -2.003 0.779; H -3.768 -0.691 -0.260; C 1.461 -0.836 -2.849; O 0.862 -0.477 -1.650; H 1.580 0.039 -3.496; H 0.855 -1.576 -3.383; H 2.452 -1.267 -2.674; C 1.647 1.797 2.238; O 0.945 1.039 1.312; H 1.871 1.204 3.130; H 1.061 2.669 2.547; H 2.593 2.152 1.817"}}, {"species": "tBu", "name": "tert-butyl radical", "formula": "C4H9", "smiles": "C[C](C)C", "spin": "doublet", "⟨S²⟩_in_ωB97M-V": 0.754}], "run_times": ["search over shapes, conformers and spins, with the learned potential OrbMol-v2, 3 runs (13 to 29 atoms): 9 to 243 s each on 4 vCPUs (AMD EPYC).", "PBE0-D3(BJ) relaxations and vibrations, in the DFT code (29 atoms): 263 s on 16 vCPUs (AMD EPYC).", "single points in four functionals, with PBE0's charges and bond orders, in the DFT code (29 atoms): 184 s on 16 vCPUs (AMD EPYC).", "PBE0-D3(BJ) relaxations and vibrations, in the DFT code (16 atoms): 295 s on 8 vCPUs (AMD EPYC).", "single points in four functionals, with PBE0's charges and bond orders, in the DFT code (16 atoms): 196 s on 8 vCPUs (AMD EPYC).", "PBE0-D3(BJ) relaxations and vibrations, in the DFT code (13 atoms): 42 s on 4 vCPUs (AMD EPYC).", "single points in four functionals, with PBE0's charges and bond orders, in the DFT code (13 atoms): 39 s on 4 vCPUs (AMD EPYC).", "PBE0 single points without and with spin–orbit coupling, in the DFT code (29 atoms): 30 s on 8 vCPUs (AMD EPYC).", "CCSD(T) in a triple-zeta basis, and MP2 in a quadruple-zeta one, in the DFT code (29 atoms): 58 s on one H200.", "PBE0 single points without and with spin–orbit coupling, in the DFT code, 2 runs (13 to 16 atoms): 26 to 193 s each on 4 vCPUs (AMD EPYC).", "CCSD(T) in a triple-zeta basis, and MP2 in a quadruple-zeta one, in the DFT code, in which at least one calculation stopped for want of memory (16 atoms): 143 s on 16 vCPUs (AMD EPYC).", "CCSD(T) in a triple-zeta basis, and MP2 in a quadruple-zeta one, in the DFT code (16 atoms): 980 s on 32 vCPUs (AMD EPYC).", "CCSD(T) in a triple-zeta basis, and MP2 in a quadruple-zeta one, in the DFT code (13 atoms): 83 s on 8 vCPUs (AMD EPYC).", "PBE0-D3(BJ) single points of the two unrelaxed fragments, in the DFT code (16 atoms): 16 s on 8 vCPUs (AMD EPYC)."]}